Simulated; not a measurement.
{"formula": "Ag", "space_group": "Fm-3m", "property": "the elastic constants, and the bulk, shear and Young's moduli", "method": {"name": "small strains, starting from the crystal as relaxed in LDA", "program": "our DFT code", "run_in": "LDA", "as_run": ["Our DFT code strained the relaxed crystal, in LDA."], "in_general": "The cell is strained slightly along each independent direction, its atoms are relaxed, and the elastic constants are read from the stresses, in the ground state's own method and magnetic order. The moduli are Hill's means for a dense polycrystal at 0 K. They say how a perfect crystal gives at first, and nothing of when it yields or breaks. Our DFT code, VASP or ABINIT gives the forces and stresses, and our own scripts fit the constants to them. Outside our DFT code they also relax the atoms, and they correct VASP's stress for its cutoff."}, "notes": ["Our DFT code strained the relaxed crystal, in LDA."], "structure": {"cell": {"a": 4.001}, "sites": [["Ag", "4a", 0, 0, 0]], "relaxed_in": "LDA", "starting_structure": "a measured one from the Crystallography Open Database"}, "values": {"bulk_modulus_in_GPa": 140, "shear_modulus_in_GPa": 38, "Young's_modulus_in_GPa": 106}, "notes_on_the_results": {"notes": ["Elastic constants in GPa (atoms relaxed under strains of about 2%): C₁₁ = 167, C₁₂ = 126, C₄₄ = 58.6.", "A polycrystal, by Hill's mean: bulk modulus 140 GPa, shear modulus 38.5 GPa, Young's modulus 106 GPa, Poisson's ratio 0.37."]}, "run_times": {"this_calculation": ["Our DFT code, LDA relaxation in a fixed cell for the elastic constants, 2 runs (1 atom, 29×29×29 k-mesh, 1 step): 14 to 15 s each on 4 vCPUs (AMD EPYC)."]}}